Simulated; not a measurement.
{"formula": "RbBiTi2O6", "space_group": "C2/c", "property": "orbital make-up of the electronic states", "method": {"name": "r²SCAN, with Löwdin's projections of the states", "program": "our DFT code", "known_error": "In our tests on 61 crystals, our DFT code and VASP agreed within 0.05 eV on a centre and 1 point on a share nine times in ten, but another choice of orbitals often changes a share by 10 to 60% of itself, and typically moves a centre by 0.1 eV, or by 0.3 for an early metal's d and 0.7 for a metal's p."}, "notes": ["Our DFT code projects the states on free atoms' orbitals, made orthogonal by Löwdin's method, and our own script averages over energy, so counts and shares are approximate.", "A shell's centre is the mean energy of the middle 80% of its filled states, over all its element's atoms, and its marks are the means around their 10% and 90% points. Its count includes its share of the bonds, so a formally empty shell has one too.", "What a shell has below the lowest energy that is counted, as in the 2s bands of N, O and F, is left out, so its count can be short.", "Energies are from the valence-band top, and states are counted down to −12 eV, or −17 for Rb 4p and Bi 6s. A shell may have gaps between its marks, so its centre is a mean and needn't be a level. Weight in a distant band can pull a mark far out, and the centre too.", "The shares of the highest filled and the lowest empty state are means over any states that are degenerate with them. Those within 0.3 eV can differ, since a flatter band nearby can outweigh that state.", "The rest of the states lies in shells that aren't named, such as most elements' outer s, or in no orbital, as between the atoms. Most metals' empty p shells aren't projected on, so their neighbours' counts and shares take in part of that weight.", "These states are calculated without spin–orbit coupling, which would split Bi 6p and Rb 4p.", "The remaining notes are on the crystal's structure and ground state.", "With spin–orbit coupling a gap in r²SCAN is usually too narrow, so it needn't be nearer the real one than the gap without."], "structure": {"cell": {"a": 11.294, "b": 10.585, "c": 6.157, "beta": 106.05}, "sites": [["Rb", "4e", 0, 0.0896, 0.25], ["Bi", "4e", 0, 0.6936, 0.25], ["Ti", "8f", 0.229, 0.4045, 0.2278], ["O", "8f", 0.1141, 0.2924, 0.1211], ["O", "8f", 0.1166, 0.1637, 0.6923], ["O", "8f", 0.2142, 0.4854, 0.4893]], "relaxed_in": "r²SCAN", "starting_structure": "a calculated one from the Alexandria database"}, "values": {"filled_shells": {"Rb 4p": {"electrons_per_atom": 6.0, "centre_eV": -8.49, "lower_mark_eV": -8.9, "upper_mark_eV": -8.1}, "Bi 6s": {"electrons_per_atom": 1.6, "centre_eV": -7.52, "lower_mark_eV": -8.7, "upper_mark_eV": -0.6}, "Bi 6p": {"electrons_per_atom": 1.3, "centre_eV": -3.04, "lower_mark_eV": -3.5, "upper_mark_eV": -0.8}, "Ti 3d": {"electrons_per_atom": 2.1, "centre_eV": -2.5, "lower_mark_eV": -3.5, "upper_mark_eV": -1.1}, "O 2p": {"electrons_per_atom": 4.9, "centre_eV": -1.85, "lower_mark_eV": -3.4, "upper_mark_eV": -0.5}}, "shares_within_0.3_eV_of_the_valence_band_top_percent": {"O 2p": 76, "Bi 6s": 9, "Bi 6p": 5, "Ti 3d": 5, "the rest": 4}, "shares_within_0.3_eV_of_the_conduction_band_bottom_percent": {"Ti 3d": 77, "O 2p": 8, "Bi 6p": 8, "the rest": 6}, "shares_of_the_highest_filled_state_percent": {"O 2p": 77, "Bi 6s": 10, "Bi 6p": 6, "Ti 3d": 3, "the rest": 4}, "shares_of_the_lowest_empty_state_percent": {"Ti 3d": 76, "Bi 6p": 13, "O 2p": 4, "the rest": 7}}, "ground_state": {"method": "r²SCAN", "program": "our DFT code", "energy_above_hull_meV_per_atom": 74, "magnetic_order": "none"}, "notes_on_the_results": {"notes": ["The highest energy at which Rb 4p holds most of the states is −8.23 eV, and the next band begins 4.60 eV above that.", "The remaining notes are on the crystal's structure and ground state.", "Without spin–orbit coupling, a wide gap in r²SCAN of an oxide of Bi is typically within about 10% of the measured edge of absorption."]}, "run_times": {"this_property": ["Our DFT code, r²SCAN single point with density of states (20 atoms, 80 k-points, 640-point k-mesh for the density of states): 27 s on 16 vCPUs (AMD EPYC)."]}}